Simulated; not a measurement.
{"formula": "Ag2CuZnF6", "space_group": "P2_1/c", "property": "band gap and magnetic moments under pressure", "method": {"name": "r²SCAN, from cells of slightly less and more volume with the shape and atoms relaxed, at 0 K", "program": "dft", "known_error": "In our tests of r²SCAN on nine mostly stiff crystals without moments, the gap's dE/d ln V was on average 1.0 eV from the measured one and its dE/dP 7 meV per GPa, though a soft crystal's error per GPa can be many times that, and those tests say nothing of a magnet's slopes."}, "notes": ["The remaining notes are on the crystal's structure and ground state.", "r²SCAN can choose the wrong magnetic order, or give one to a crystal that really has none."], "caution": "The crystal's structure or ground state is in some doubt; see the notes after the results.", "values": {"gap_slope_with_pressure_meV_per_GPa": -42.2, "gap_slope_with_log_volume_eV": 3.36, "least_direct_gap_slope_with_log_volume_eV": 2.97, "log_moment_slope_with_log_volume": 0.1, "hydrostatic_bulk_modulus_GPa": 79.6}, "structure": {"cell": {"a": 5.436, "b": 5.457, "c": 9.955, "beta": 122.6}, "sites": [["Ag", "4e", 0.241, 0.0339, 0.7496], ["Cu", "2a", 0, 0, 0], ["Zn", "2d", 0.5, 0, 0.5], ["F", "4e", 0.1559, 0.2097, 0.4646], ["F", "4e", 0.253, 0.6934, 0.4631], ["F", "4e", 0.3381, 0.0153, 0.2692]], "relaxed_in": "r²SCAN", "starting_structure": "a calculated one from the Alexandria database"}, "ground_state": {"method": "r²SCAN", "program": "dft", "energy_above_hull_meV_per_atom": 8, "band_gap_eV": 1.35, "magnetic_order": "antiferromagnetic"}, "notes_on_the_results": {"notes": ["With 2% less and more volume (steps of 0.02 in ln V), and the shape and atoms relaxed, in the same magnetic order, the pressure changes by +1.70 and −1.49 GPa, which is a bulk modulus of 79.6 GPa. Each 1% of volume changes a by 0.32%, b by 0.39% and c by 0.24%, and the angles too.", "The r²SCAN gap changes by −64 meV when squeezed and by +70 meV when stretched, so dE/d ln V is 3.36 eV and dE/dP is −42.2 meV per GPa.", "The least direct gap changes by −56 meV when squeezed and by +63 meV when stretched, so its dE/d ln V is 2.97 eV and its dE/dP is −37.4 meV per GPa.", "The integral of the spin density's size, which is 0.11 μB per atom, changes by −0.18% when squeezed and by +0.20% when stretched, so d ln m/d ln V is 0.10.", "The remaining notes are on the crystal's structure and ground state.", "Without a U, the gap in r²SCAN of a compound with moments on an open d shell can be several times too narrow."]}, "run_times": {"this_property": ["r²SCAN relaxation in a fixed cell, 11 runs (40 atoms, 96 k-points, spin-polarised): from 2.6 min (3 steps) to 5.0 min (5 steps) on 16 vCPUs (AMD EPYC), summing to 40 min.", "r²SCAN single point with band energies, 3 runs (40 atoms, 96 k-points, bands at 50 k-points, spin-polarised): 1.8 to 2.2 min each on 16 vCPUs, summing to 6.0 min.", "Together these used 12 vCPU-hours."]}}